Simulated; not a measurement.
{"formula": "Ag2In2Se3S", "space_group": "C2", "property": "point defect", "of": {"defect": "interstitial H"}, "method": {"name": "r²SCAN+rVV10 supercell at one k-point, searched from several starting structures in PBEsol, corrected for its size, and set against HSE06's band edges", "program": "VASP 6.6.1, with our DFT code for the band edges and the permittivity, and pydefect 0.10.1 for the correction", "known_error": "Hydrogen's levels were 0.07 eV from measured ones on average in eight semiconductors; formation energies were 0.5 eV off for Schottky and Frenkel pairs, nearly all in halides, and a like calculation of neutral oxygen vacancies was 0.8 eV off."}, "notes": ["Charges from +1 to −1 were calculated, in a supercell of 48 atoms whose images lie 11.3 Å apart. There, at one mean-value k-point, away from Γ, VASP relaxed twelve defect structures with PBEsol, and then, with r²SCAN+rVV10, the best at each charge that the defect held. A relaxation stops, often at its first step in the second functional, once it is predicted to gain under 4 meV more in the first or 8 meV in the second, and that gain is counted. One that runs out of steps may have up to 50 meV left. The size correction (after Kumagai and Oba) uses a static permittivity of 10.5 to 11.5 by axis.", "H₂ is taken as no richer than at 1000 K and 1 bar, and all else is at 0 K. Steam and hydrogen's other gaseous compounds are counted only as solids at 0 K, so in a crystal that hydrogen reduces easily the true formation energy is higher.", "Only its likeliest places were calculated, so a lower one may have been missed. Only the nearest neighbours are listed, so longer bonds may be left out.", "The remaining notes are on the crystal's structure and ground state.", "r²SCAN+rVV10 puts Cu's and Ag's filled d levels too high, so such a compound's gap is typically 0.6 to 1.1 eV too narrow, and can close."], "structure": {"cell": {"a": 13.032, "b": 6.131, "c": 5.966, "beta": 117.44}, "sites": [["Ag", "4c", 0.1118, 0, 0.8065], ["In", "4c", 0.1266, 0.5084, 0.3721], ["Se", "2a", 0, 0.7637, 0], ["Se", "4c", 0.2403, 0.2386, 0.2365], ["S", "2b", 0, 0.292, 0.5]], "relaxed_in": "r²SCAN+rVV10", "starting_structure": "a calculated one, made by putting other elements into a structure from the Materials Project or the Crystallography Open Database and relaxing it with the learned potential PET-OMat"}, "values": {"host_band_gap_eV": 1.17, "stable_charges": [1, 0], "transition_levels": [{"charges": "+1/0", "above_valence_band_eV": 1.15, "below_conduction_band_eV": 0.01, "kind": "shallow donor"}], "formation_energy_with_fermi_level_at_valence_band_top_eV": {"+1": 0.51, "0": 1.66, "-1": 3.14}, "formation_energy_with_fermi_level_in_mid_gap_eV": 1.09, "growth_for_these_energies": {"favours_the_defect": "most", "chemical_potentials_from_elements_at_0_K_eV": {"H": -0.71}, "in_equilibrium_with": ["H₂ gas at 1000 K and 1 bar"]}}, "ground_state": {"method": "r²SCAN+rVV10", "program": "our DFT code", "energy_above_hull_meV_per_atom": 2, "magnetic_order": "none"}, "notes_on_the_results": {"notes": ["Aligned by the mean electrostatic potential, HSE06's valence-band top lies 0.36 eV below r²SCAN+rVV10's, and its conduction-band bottom 0.22 eV above r²SCAN+rVV10's, whose gap is 0.58 eV with the supercell's settings. Unless it is said below, a deep level stays put while those edges move, so its depth changes by that edge's shift.", "The level (+1/0) is shallow: no deeper state of its electron was found by a search that began in PBEsol, and a hydrogen-like model with a calculated band mass of 0.12 free-electron masses binds it by roughly 0.013 eV. No negative state was found to be stable in the gap (though the crossing (+1/−1) lies only 0.15 eV inside the conduction band).", "At a charge of +1, it has 1 S at 1.35 Å, and one Ag atom has moved 1.0 Å away from it.", "At a charge of −1 it or the atoms near it can rearrange, but the best such structure that was found misses being stable by 0.31 eV where it comes nearest: it has 2 In at 1.95 to 2.07 Å."]}, "run_times": {"this_property": ["Our DFT code, r²SCAN single point, 2 runs (8 atoms): 6 s (50 k-points) and 24 s (200 k-points) on 4 vCPUs (AMD EPYC).", "Our DFT code, r²SCAN single point with band energies (8 atoms, 135 k-points, bands at 179 k-points): 15 s on 16 vCPUs (AMD EPYC).", "Our DFT code, r²SCAN single point with band energies, 2 runs (8 atoms): 18 s (135 k-points, bands at 5 k-points) and 23 s (5×5×5 k-mesh, bands at 4 k-points) on 4 vCPUs (AMD EPYC).", "Our DFT code, HSE06 single point (8 atoms, 75 k-points): 78 s on 16 vCPUs (AMD EPYC).", "Our DFT code, r²SCAN DFPT Γ-point phonons, permittivity and Born charges with their ground state (8 atoms, 200 k-points, further k-points of its own for the field's response): 2.3 min on 16 vCPUs (AMD EPYC).", "pydefect, finite-size charge corrections, 12 runs: 2 to 3 s each on 4 vCPUs (AMD EPYC), summing to 32 s.", "Its runs, timed or not, include those on the perfect crystal, and any on an element, but not those behind its hull of competing phases."]}}